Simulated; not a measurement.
{"series": "Mg adatoms on Si(100), with different endings", "what_changes": "the surface's ending", "about": "These values are gathered from the members' own records, and the series may have further members that aren't given here. A pair of members is compared in the methods that have both. The methods disagree on it if two put it in opposite orders, each by more than any stated margin, and it's otherwise too close to tell if one is within that margin. Signs are counted likewise. A percentage is null where the mean size is within the margin. Agreement between methods doesn't show that they're right.", "quantities": [{"quantity": "adsorption energy, in eV", "methods_and_checks": ["Plane-wave PAW in the DFT code. Sites and paths were searched on a learned potential that was corrected to each member's first method, and were converged in every semilocal one, while any hybrid's values are single points. An adsorption energy is from the clean slab and the free atom, and is negative where the atom binds. Against 26 measured adsorption energies of metal atoms, nearly all on metals, r²SCAN+rVV10's median error is 26% (0.53 eV; always guessing the measured median gives 15%), and it binds too strongly in 21. That misses our mark of 10%."], "members": [{"member": "Si(100)-(2×1), with one Cl on each dimer atom", "note": "Its own record lists a doubt, and the adatom is only metastable on the surface. A rearranged structure has an adsorption energy of -2.35 eV in r²SCAN+rVV10.", "r²SCAN+rVV10": -1.255, "rev-vdW-DF2": -0.946, "PBEsol": -1.425, "HSE06+D3(BJ)": -1.134}, {"member": "Si(100)-(2×1), with one H on each dimer atom", "note": "Its own record lists a doubt. The search's lowest site opens no bond of the surface's caps. A separate start, with the atom inside one of the surface's bonds to H, ended with one Si–H bond open, 0.05 eV higher in r²SCAN+rVV10. That is only a local minimum, and the search itself converged a lower one with such a bond open, 0.13 eV under its lowest site.", "r²SCAN+rVV10": -0.634, "rev-vdW-DF2": -0.415, "PBEsol": -0.497, "HSE06+D3(BJ)": -0.619}, {"member": "Si(100)-(2×1), with one OH and one H on each dimer, and every OH on the same side of the row", "note": "Its own record lists a doubt, and the adatom is only metastable on the surface. The search's lowest site opens no bond of the surface's caps. A separate start, with the atom inside one of the surface's bonds to H, ended with one O–H bond open, 1.45 eV lower in r²SCAN+rVV10. So any barriers are those of a metastable adatom, and the barrier to that reaction wasn't calculated. Any adsorption energy in this series is that of the opened structure.", "r²SCAN+rVV10": -2.338}, {"member": "bare Si(100), with buckled dimers (p(2×2))", "note": "Its own record lists a doubt.", "r²SCAN+rVV10": -2.225, "rev-vdW-DF2": -1.691, "PBEsol": -1.857, "HSE06+D3(BJ)": -2.035}], "agreement": {"margin": 0.02, "all methods": {"on_each_member's_sign": {"agree": 3, "disagree": 0}, "on_each_pair's_order": {"agree": 3, "disagree": 0}}, "rev-vdW-DF2 against r²SCAN+rVV10": {"on_each_member's_sign": {"agree": 3, "disagree": 0}, "on_each_pair's_order": {"agree": 3, "disagree": 0}, "mean_difference": 0.354, "mean_absolute_difference_as_percent_of_the_mean_size": 25.8, "mean_absolute_difference_in_changes_between_members_as_percent_of_their_mean_size": 19.8}, "PBEsol against r²SCAN+rVV10": {"on_each_member's_sign": {"agree": 3, "disagree": 0}, "on_each_pair's_order": {"agree": 3, "disagree": 0}, "mean_difference": 0.112, "mean_absolute_difference_as_percent_of_the_mean_size": 16.4, "mean_absolute_difference_in_changes_between_members_as_percent_of_their_mean_size": 33.8}, "HSE06+D3(BJ) against r²SCAN+rVV10": {"on_each_member's_sign": {"agree": 3, "disagree": 0}, "on_each_pair's_order": {"agree": 3, "disagree": 0}, "mean_difference": 0.109, "mean_absolute_difference_as_percent_of_the_mean_size": 7.9, "mean_absolute_difference_in_changes_between_members_as_percent_of_their_mean_size": 11.0}}}, {"quantity": "barrier for hopping, in the easiest direction, in eV"}, {"quantity": "barrier for hopping, in any other direction, in eV"}]}